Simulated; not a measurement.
{"formula": "Cu2MoS4", "space_group": "I-42m", "property": "refractive index and optical absorption", "method": {"name": "r²SCAN+rVV10 by independent particles, moved to HSE06's gap, without excitons, local fields, phonons or spin–orbit coupling", "program": "dft", "known_error": "In our tests on 54 crystals with direct gaps over 1.2 eV, it missed the refractive index measured below the gap by 3% on average, while Abbe numbers were about a quarter too high, and absorption near the edge was often only half the measured."}, "notes": ["Local fields would lower the index and the absorption most for light polarised perpendicular to its layers. In our tests on four layered semiconductors, that index less the one within the layers was 0.2 to 0.6 too high, so a large birefringence may be half the real one, and a small one many times too small or of the wrong sign.", "The onsets share the error of HSE06's gap. In our tests on nine compounds of Cu with an early transition metal, HSE06 was usually too wide, by 0.3 eV on average, and in two such oxides of Ag it was within 0.25.", "Coordinates of k are in the reciprocal axes of the conventional cell.", "The remaining notes are on the crystal's structure and ground state.", "r²SCAN+rVV10 puts Cu's and Ag's filled d levels too high, so such a compound's gap is typically 0.6 to 1.1 eV too narrow, and can close."], "structure": {"cell": {"a": 5.367, "c": 10.085}, "sites": [["Cu", "4c", 0, 0.5, 0], ["Mo", "2a", 0, 0, 0], ["S", "8i", 0.24, 0.24, 0.1277]], "relaxed_in": "r²SCAN+rVV10", "starting_structure": "a calculated one, made by putting other elements into a structure from the Materials Project or the Crystallography Open Database and relaxing it with the learned potential PET-OMat"}, "values": {"refractive_index_at_long_wavelengths": 2.79, "electronic_permittivity": 7.79, "refractive_index_at_589_nm": 3.27, "refractive_index_at_589_nm_by_polarisation": {"across c": 3.42, "along c": 2.96}, "birefringence_at_long_wavelengths": 0.311, "birefringence_at_589_nm": 0.462, "abbe_number": null, "onset_of_direct_absorption_at_1_per_μm_eV": 2.28, "onset_above_band_gap_eV": 0.38, "onset_of_direct_absorption_at_10_per_μm_eV": 2.5, "direct_absorption_at_589_nm_per_μm": 0, "efficiency_of_an_ideal_solar_cell_0.5_μm_thick_by_direct_absorption_percent": 13.4}, "ground_state": {"method": "r²SCAN+rVV10", "program": "dft", "energy_above_hull_meV_per_atom": 69, "magnetic_order": "none"}, "notes_on_the_results": {"notes": ["Every transition is moved up by 0.69 eV, which makes the least direct gap 2.26 eV, as in HSE06. The band gap in HSE06 is 1.89 eV, and without phonons nothing is absorbed between the two.", "The transition across r²SCAN+rVV10's least direct gap, at the zone-boundary point k = (0.5, 0.5, 0), is weak: its Kane energy 2|p|²/m is 0.38 eV, as a mean over polarisations (0.57 across c and 0.00 along c). No transition at that point up to 3.0 eV higher has a mean Kane energy of 1 eV.", "Some polarisation reaches 1 per μm at 2.27 eV, and at 2.46 eV all of them do, a spread of 0.19 eV. By axis, it is first reached at 2.27 eV across c and 2.46 eV along c.", "Up to 9 eV, the mean ε₂, smoothed by 0.1 eV, has 6 peaks, of which the lowest in energy and the most prominent are 8.9 at 2.8 eV, 10 at 3.6 eV, 9.4 at 4.2 eV and 7.6 at 6.7 eV.", "The mean index rises by 0.8865 from 656 to 486 nm, for an Abbe number of 2.6, which doesn't count, since the crystal absorbs at or near those wavelengths.", "Sunlight (AM1.5G) offers 17.1 mA/cm² above the band gap of 1.89 eV, of which a film 500 nm thick on a mirror, with no reflection at its front, absorbs 9.2 by direct transitions. With only the radiative loss of a perfect absorber with that gap, a film's efficiency would be 13.4%. With so indirect a gap a real film also absorbs with a phonon's help, as silicon does, and could be far more efficient."]}, "run_times": {"this_property": ["HSE06 single point with band energies (7 atoms, 5×5×5 k-mesh, bands at 6 k-points): 40 s on 16 vCPUs (Intel Xeon).", "r²SCAN+rVV10 single point with independent-particle optics (7 atoms, 147 k-points, 72 bands, k·p interpolation between the k-points): 30 s on 4 vCPUs (AMD EPYC).", "r²SCAN+rVV10 single point with independent-particle optics (7 atoms, 147 k-points, 1 k-point for the optics, 18 empty bands): 22 s on 4 vCPUs (AMD EPYC).", "Together these used 14 vCPU-minutes."]}}